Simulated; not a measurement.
{"subject": "Segregation of Si in place of Ni to the coincidence interface of NiAl(110) with Ru(0001)", "series": ["Guests in place of Ni at the coincidence interface of NiAl(110) with Ru(0001), in which the guest changes", "Si in place of Ni at the interfaces of NiAl (CsCl type), in which the other material or the faces that meet changes"], "method": "Plane-wave PAW r²SCAN, at a cutoff of 480 eV, with no spin–orbit coupling, zero-point energy or entropy. The periodic cell has 172 sites and one guest for every 0.93 nm² of the interface, 8.1 Å from its images. Its size is fixed, and its second interface, whose atoms are held, is 14.3 Å away across the NiAl. The learned potential PET-MAD proposed forms at the interface from 72 starts. r²SCAN relaxed 8 of those forms, mostly the likeliest to be lowest. The perfect crystal, in a cell of 128 sites, was searched likewise. Throughout, the perfect crystal included, the guest replaces one Ni atom. It may prefer another sort of site, which isn't compared here. A guest beside a vacancy wasn't tried, and a large one may lie lower there. Nor was it tried on the sites of the Ru or inside that, where it may lie lower. Relaxations ran to 0.015 eV/Å, looser than the program's default, on 4 k-points with a Gaussian smearing of 0.25 eV. Each energy is a single point on 25 k-points, at a smearing of 0.15 eV, with a search for lower electronic states, extrapolated to no smearing. In those the program solves a few k-points and interpolates to the rest, which isn't its default, and the search's trials take a coarser mesh. The other cells' meshes are about as dense. The other methods are such single points on r²SCAN's lowest structures, scaled to their own volume of NiAl: PBEsol (360 eV, lengths × 0.9993) and RPBE (360 eV, lengths × 1.0186). Neighbours are an element's atoms up to 1.25 times as far as its nearest. A segregation energy is a form's energy less that of the guest's lowest form in the perfect crystal, so a negative one means that the interface binds it. Whether the guest would dissolve or precipitate isn't tested.", "known_errors": "In our tests on 6 cases at interfaces, twice the area moved the lowest segregation energy by 0.04 eV on average (8% of the mean size, and at most 0.11 eV), and the change in the work of separation by 0.07 eV on average (8% of the mean size, and at most 0.18 eV). Harder searches on other potentials found a form over 0.05 eV lower, in the bulk or at the interface, in none of 20 random cases, and on the faces in 4 of 20. None of those tests had a compound wire or SiO2. ", "lab_check": "Too few measurements could be compared to pass or fail our segregation energies at interfaces. Against the only one, a loosely measured enthalpy at Al's interface with Al₂O₃, r²SCAN bound the guest too weakly, by 57% of the measured size.", "clean_interface": {"method": "r²SCAN", "surface_cells_of_wire_and_partner": [8, 15], "angle_between_their_shortest_lattice_vectors_deg": 30.0, "wire_strain_percent": 0, "partner_principal_strains_percent": [-0.2, -2.2], "wire_thickness_A": 14.3, "partner_thickness_A": 8.7, "wire_atoms_in_a_full_layer": 16, "wire_atoms_added_at_the_interface": 0, "wires_outer_layers": [{"atoms": 16, "spacing_from_the_partners_first_layer_A": 2.24}], "pairs_across_the_interface": {"Al-Ru": {"shortest_A": 2.43, "within_3.2_A": {"pairs_per_nm2": 25.9, "mean_A": 2.75}}, "Ni-Ru": {"shortest_A": 2.44, "within_3.24_A": {"pairs_per_nm2": 24.8, "mean_A": 2.77}}}, "work_of_separation_J_m2": 3.7, "work_of_parting_one_layer_within_the_wire_J_m2": 3.58, "found_by": "learned potentials' searches over translations and the number of the wire's formula units, with the lowest forms relaxed in r²SCAN. The orientation and termination were chosen, and the interface was kept sharp."}, "in_the_perfect_crystal": [{"form": "in place of Ni", "r²SCAN": {"site_without_the_guest": {"neighbours": "8 Al at a mean 2.48 Å and 6 Ni at a mean 2.86 Å", "Voronoi_volume_A3": 11.7}, "guest_to_neighbours_A": {"Al": [2.57, 2.57, 2.57, 2.57, 2.57, 2.57, 2.57, 2.57], "Ni": [2.82, 2.82, 2.82, 2.83, 2.83, 2.83]}, "guest_Voronoi_volume_A3": 12.6, "largest_move_of_the_host_A": 0.1, "guest_Bader_charge_e": -1.78}}], "at_the_interface": [{"form": "in place of Ni, 1.1 Å from the plane", "such_places_per_nm2": 1.08, "r²SCAN": {"site_without_the_guest": {"neighbours": "6 Al at a mean 2.51 Å, 3 Ni at a mean 2.71 Å and 3 Ru at a mean 2.70 Å", "Voronoi_volume_A3": 12.3}, "guest_off_that_site_A": 0.33, "guest_to_neighbours_A": {"Ni": [2.25], "Ru": [2.3, 2.52, 2.53], "Al": [2.59, 2.61, 2.61, 2.72, 2.73, 2.95]}, "guest_Voronoi_volume_A3": 12.6, "largest_move_of_the_host_A": 0.18, "guest_Bader_charge_e": -0.33, "segregation_energy_eV": -1.97}}, {"form": "in place of Ni, 1.2 Å from the plane (the roomiest site)", "such_places_per_nm2": 1.08, "r²SCAN": {"site_without_the_guest": {"neighbours": "6 Al at a mean 2.51 Å, 3 Ru at a mean 2.85 Å and 3 Ni at a mean 2.69 Å", "Voronoi_volume_A3": 12.5}, "guest_off_that_site_A": 0.44, "guest_to_neighbours_A": {"Ni": [2.23], "Ru": [2.28, 2.65, 2.66], "Al": [2.55, 2.61, 2.61, 2.77, 2.79, 2.91]}, "guest_Voronoi_volume_A3": 12.9, "largest_move_of_the_host_A": 0.21, "guest_Bader_charge_e": -0.33, "segregation_energy_eV": -1.86}}, {"form": "in place of Ni, 1.1 Å from the plane", "such_places_per_nm2": 1.08, "r²SCAN": {"site_without_the_guest": {"neighbours": "6 Al at a mean 2.50 Å, 3 Ni at a mean 2.73 Å and 3 Ru at a mean 2.67 Å", "Voronoi_volume_A3": 12.2}, "guest_to_neighbours_A": {"Ni": [2.26], "Ru": [2.32, 2.54, 2.54], "Al": [2.59, 2.61, 2.61, 2.7, 2.71, 2.9]}, "guest_Voronoi_volume_A3": 12.6, "largest_move_of_the_host_A": 0.23, "guest_Bader_charge_e": -0.41, "segregation_energy_eV": -1.85}}, {"form": "in place of Ni, 0.8 Å from the plane", "such_places_per_nm2": 1.08, "r²SCAN": {"site_without_the_guest": {"neighbours": "6 Al at a mean 2.50 Å, 1 Ru at a mean 2.44 Å and 4 Ni at a mean 2.76 Å", "Voronoi_volume_A3": 12.4}, "guest_off_that_site_A": 0.62, "guest_to_neighbours_A": {"Ni": [2.21], "Ru": [2.26, 2.61, 2.62], "Al": [2.56, 2.6, 2.6, 2.78, 2.79, 2.98]}, "guest_Voronoi_volume_A3": 12.9, "largest_move_of_the_host_A": 0.26, "guest_Bader_charge_e": -0.28, "segregation_energy_eV": -1.84}}, {"form": "in place of Ni, 1.1 Å from the plane", "such_places_per_nm2": 1.08, "r²SCAN": {"site_without_the_guest": {"neighbours": "6 Al at a mean 2.47 Å, 3 Ru at a mean 2.69 Å and 3 Ni at a mean 2.79 Å", "Voronoi_volume_A3": 12.2}, "guest_off_that_site_A": 0.31, "guest_to_neighbours_A": {"Ni": [2.39], "Ru": [2.43, 2.43, 2.45], "Al": [2.57, 2.58, 2.65, 2.67, 2.67, 2.98]}, "guest_Voronoi_volume_A3": 12.7, "largest_move_of_the_host_A": 0.32, "guest_Bader_charge_e": -0.58, "segregation_energy_eV": -1.42}}, {"form": "in place of Ni, 1.1 Å from the plane", "such_places_per_nm2": 1.08, "r²SCAN": {"site_without_the_guest": {"neighbours": "6 Al at a mean 2.45 Å, 3 Ru at a mean 2.71 Å and 4 Ni at a mean 2.91 Å", "Voronoi_volume_A3": 12.1}, "guest_off_that_site_A": 0.56, "guest_to_neighbours_A": {"Ni": [2.34], "Ru": [2.34, 2.34, 2.9], "Al": [2.48, 2.48, 2.61, 2.68, 2.68]}, "guest_Voronoi_volume_A3": 12.7, "largest_move_of_the_host_A": 0.22, "guest_Bader_charge_e": -0.68, "segregation_energy_eV": -1.25}}, {"form": "in place of Ni, 3.1 Å from the plane (the tightest site)", "such_places_per_nm2": 2.16, "r²SCAN": {"site_without_the_guest": {"neighbours": "8 Al at a mean 2.49 Å and 6 Ni at a mean 2.86 Å", "Voronoi_volume_A3": 11.8}, "guest_to_neighbours_A": {"Ni": [2.54, 2.59, 2.81, 2.83, 3.11, 3.11], "Al": [2.54, 2.54, 2.55, 2.55, 2.59, 2.59, 2.69, 2.7]}, "guest_Voronoi_volume_A3": 12.6, "largest_move_of_the_host_A": 0.22, "guest_Bader_charge_e": -1.65, "segregation_energy_eV": -0.14}}], "lowest_form": {"segregation_energy_eV": {"r²SCAN": -1.97, "PBEsol": -1.91, "RPBE": -1.85}, "agreement": "The methods agree on the sign. In r²SCAN, PBEsol and RPBE the interface binds the guest. They span 0.12 eV, or 6% of the largest."}, "cohesion": {"method": "The cell is parted between its two materials by 13 Å of vacuum, with a dipole correction, and relaxed. The change in the work of separation is the guest's energy on the faces less that in its lowest form at the interface (Rice and Wang's measure), so a positive one strengthens it and a negative one embrittles it. This is ideal brittle parting, with no plasticity, and it matters only as far as the guest gathers there. r²SCAN relaxed 2 of the potential's forms on the faces. The two materials stay joined at the cell's second interface.", "lab_check": "This sort missed its lab check, of the sign of a guest's effect on adhesion. With the guest in the lowest form that counted on either face, r²SCAN (in some cases r²SCAN+rVV10) had the right sign in 12 of 13 cases where it lowers a measured adhesion, and in 6 of 11 where it raises one (3 of 11 before we found values on oxides' faces unsound, and stopped counting them). With the guest kept on the wire's face those were 9 of 13 and 9 of 11. Most of the measurements are loose, and a bare face can be far more reactive than a real one.", "doubts": ["Some of these results are doubtful; see the notes after them."], "with_the_guest_on_the_face_of_the_wire": {"form": "in place of Ni, 0.2 Å beyond the outermost plane of the face of NiAl", "r²SCAN": {"site_without_the_guest": {"neighbours": "6 Al at a mean 2.46 Å and 4 Ni at a mean 2.83 Å"}, "guest_off_that_site_A": 0.44, "guest_to_neighbours_A": {"Al": [2.56, 2.56, 2.61, 2.61, 2.7, 2.77], "Ni": [2.68, 2.96, 3.15, 3.15]}, "largest_move_of_the_host_A": 0.13, "guest_Bader_charge_e": -1.52, "change_in_work_function_eV": -0.11, "segregation_energy_eV": -1.41}, "change_in_work_of_separation_eV_per_guest": {"r²SCAN": 0.56, "PBEsol": 0.58, "RPBE": 0.63}, "at_this_coverage": {"r²SCAN": {"J_m2": 0.1, "percent_of_the_clean_work": 2.6}}, "agreement": "The methods agree on the sign. In r²SCAN, PBEsol and RPBE it raises the work of this parting, which isn't the easiest. They span 0.07 eV, or 11% of the largest."}, "with_the_guest_on_the_face_of_the_other_material": {"form": "1.7 Å beyond the outermost plane of the face of Ru, with one Ni site left empty on the other face", "r²SCAN": {"site_without_the_guest": {"neighbours": "6 Al at a mean 2.46 Å and 4 Ni at a mean 2.83 Å"}, "guest_to_neighbours_A": {"Ru": [2.35, 2.35, 2.35]}, "largest_move_of_the_host_A": 0.12, "guest_Bader_charge_e": 0.55, "change_in_work_function_eV": -0.01, "segregation_energy_eV": -1.9}, "change_in_work_of_separation_eV_per_guest": {"r²SCAN": 0.07, "PBEsol": 0.15, "RPBE": 0.16}, "at_this_coverage": {"r²SCAN": {"J_m2": 0.01, "percent_of_the_clean_work": 0.3}}, "agreement": "The methods agree on the sign. In r²SCAN, PBEsol and RPBE it raises the work of separation of the interface. They span 0.09 eV, or 56% of the largest."}, "notes_on_the_results": {"doubts": ["The clean NiAl parts more easily within itself, so this isn't where the joint would break, and its own atoms may also gain by staying on the other face."]}}, "structure": {"about": "The lowest form at the interface, relaxed in r²SCAN, in Å, from the guest outwards. The interface is normal to z.", "cell": [[0.0, 8.099, 0.0], [-11.454, -4.05, 0.0], [-1.27, 0.0, 22.998]], "atoms": "Si 0.00 0.00 0.00; Ni -2.22 0.00 -0.33; Ru 1.55 0.00 1.70; Ru -0.84 -1.32 1.98; Ru -0.84 1.32 1.98; Al -1.01 -0.01 -2.39; Al -1.08 2.37 -0.22; Al -1.08 -2.37 -0.22; Al 1.95 1.88 -0.25; Al 1.95 -1.88 -0.25; Al 1.85 0.00 -2.29; Ni 0.42 2.03 -2.23; Ni 0.42 -2.04 -2.23; Ni 3.48 0.00 -0.28; Ru 1.43 -2.77 1.99; Ru 1.43 2.78 1.99; Ru -3.18 0.00 1.96; Ni -2.43 2.04 -2.26; Ni -2.44 -2.05 -2.26; Ru -0.06 0.00 4.10; Ni 0.71 4.05 -0.27; Ni 0.42 0.00 -4.32; Al -3.92 1.91 -0.23; Al -3.92 -1.91 -0.23; Ru 3.74 1.33 1.98; Ru 3.74 -1.33 1.98; Ni 3.28 2.00 -2.30; Al -3.85 0.00 -2.28; Ni 3.28 -2.01 -2.30; Ru -0.86 -4.05 1.86; Ru -3.09 2.71 1.99; Ru -3.09 -2.71 2.00; Al -1.01 -4.05 -2.31; Ru 2.20 1.35 4.07; Ru 2.20 -1.35 4.07; Ru -0.09 2.69 4.06; Al -1.01 2.02 -4.32; Ru -0.09 -2.69 4.06; Al -1.01 -2.03 -4.32; Ru -2.38 -1.34 4.07; Ru -2.38 1.34 4.08; Ni -2.76 -4.05 -0.24; Ni -2.46 0.00 -4.36; Al 1.85 4.04 -2.38; Al 1.84 2.02 -4.33; Al 1.84 -2.02 -4.33; Al 4.75 2.07 -0.24; Al 4.75 -2.08 -0.24; Ni 3.23 4.04 -0.43; Al 4.71 0.00 -2.37; Ni -5.37 0.00 -0.30; Ni 3.27 0.00 -4.35; Ru 3.81 4.05 1.95; Ru -5.40 -1.35 1.97; Ru -5.40 1.35 1.97; Ni 0.41 4.05 -4.35; Ru 4.49 0.00 4.06; Al -3.87 -4.06 -2.37; Ni -5.30 -2.00 -2.31; Ni -5.30 2.00 -2.31; Al -3.87 2.02 -4.33; Al -3.87 -2.02 -4.33; Ru 2.24 4.05 4.06; Ru -4.69 0.00 4.10; Ru -2.37 -4.05 4.12; Ru 1.47 0.00 6.17; Ru -0.83 -1.34 6.22; Ru -0.83 1.34 6.22; Ni -2.44 -4.05 -4.35; Al -1.02 0.00 -6.36; Al 1.84 0.00 -6.37; Al 4.71 4.04 -2.33; Ru 4.50 2.70 4.08; Ni 0.41 2.03 -6.35; Ni 0.41 -2.03 -6.35; Ni -5.31 -4.06 -0.49; Al 4.71 2.02 -4.34; Al 4.71 -2.03 -4.34; Ru -4.66 -2.71 4.07; Ni 3.28 4.05 -4.35; Ni -5.30 0.00 -4.32; Ru 1.45 2.71 6.21; Ru 1.45 -2.71 6.22; Ru -3.15 0.00 6.18; Ru -5.42 -4.04 1.97; Ni -2.45 2.02 -6.36; Ni -2.45 -2.03 -6.36; Ru 3.74 -1.35 6.20; Ru 3.74 1.35 6.21; Ru -0.84 -4.05 6.16; Ni 3.27 2.03 -6.37; Ni 3.27 -2.03 -6.37; Al -3.89 0.00 -6.36; Ru -3.12 2.70 6.22; Ru -3.12 -2.70 6.22; Al -1.02 -4.05 -6.36; Al 1.84 4.05 -6.37; Al 4.69 0.00 -6.37; Ni -5.31 -4.05 -4.37; Ru 4.50 5.40 4.08; Ru -4.66 -5.39 4.07; Ru 3.75 4.05 6.22; Ru -5.41 1.36 6.20; Ru -5.41 -1.36 6.20; Ru -0.02 0.00 8.35; Ni 0.40 0.00 -8.39; Al -3.88 -4.05 -6.37; Ni -5.32 2.03 -6.36; Ni -5.32 -2.03 -6.36; Ru 2.18 1.35 8.31; Al -1.03 2.02 -8.40; Ru 2.18 -1.36 8.31; Al -1.03 -2.03 -8.40; Ru -0.12 2.72 8.29; Ru -2.37 1.27 8.30; Ru -2.37 -1.27 8.30; Ru -0.12 -2.73 8.29; Ni -2.46 0.00 -8.38; Al 1.82 2.02 -8.40; Al 1.82 -2.02 -8.39; Al 4.71 4.05 -6.36; Ni 3.25 0.00 -8.42; Ru -5.44 -4.05 6.22; Ni 0.39 -4.05 -8.38; Ru 4.45 0.00 8.33; Al -3.89 2.02 -8.39; Al -3.89 -2.02 -8.39; Ru 2.22 4.05 8.30; Ru -4.73 0.00 8.38; Ni -2.44 -4.05 -8.38; Ru -2.37 -4.05 8.43; Al 4.70 -2.03 -8.39; Al 4.70 2.02 -8.39; Ru 4.52 2.71 8.31; Ni 3.26 4.05 -8.37; Ru -4.63 -2.77 8.30; Ni 6.13 0.00 -8.37; Al -1.04 0.00 -10.36; Al 1.80 0.00 -10.46; Ni -1.11 0.00 10.58; Ni 0.39 2.03 -10.46; Ni 0.39 -2.04 -10.46; Al 0.58 1.89 10.51; Al 0.58 -1.89 10.51; Ni 2.08 0.00 10.56; Ru 4.52 5.38 8.31; Ru -4.63 -5.34 8.30; Ni -2.46 -2.03 -10.46; Ni -2.47 2.03 -10.46; Al -2.32 2.25 10.52; Al -2.32 -2.25 10.52; Ni 3.25 2.00 -10.43; Ni 3.25 -2.00 -10.43; Al -3.88 0.00 -10.44; Ni -3.56 0.00 10.58; Ni 6.14 4.05 -8.40; Al 3.41 2.00 10.51; Al 3.41 -2.01 10.51; Al -1.04 -4.05 -10.44; Al 1.81 4.05 -10.36; Ni -0.64 -4.05 10.53; Al 4.70 0.00 -10.40; Ni 1.95 4.05 10.74; Al -3.89 -4.05 -10.35; Ni 4.92 0.00 10.72; Al -5.22 1.87 10.52; Al -5.22 -1.87 10.52; Ni -3.99 -4.05 10.55; Al 4.69 4.05 -10.38; Ni 4.72 4.05 10.56; Ni 6.13 -2.04 -10.42; Ni 6.13 2.04 -10.43"}, "run_times": ["relaxations with the learned potential PET-MAD, which propose the guest's sites, 3 runs (128 to 172 atoms): 78 to 387 s each on 16 vCPUs (AMD EPYC, Intel Xeon).", "r²SCAN relaxation, 12 runs (128 to 172 atoms): 86 to 1,552 s each on 8 vCPUs (AMD EPYC, AMD EPYC 9755, Intel Xeon).", "r²SCAN single point, with a search for lower electronic states, in the DFT code, 2 runs (128 to 172 atoms): 30 to 83 s each on one H200.", "r²SCAN single point, with a search for lower electronic states, in the DFT code, 2 runs (128 to 172 atoms): 261 to 1,524 s each on 16 vCPUs (AMD EPYC, Intel Xeon).", "PBEsol stresses of the perfect crystal, for its lattice, in the DFT code (2 atoms): 5 s on 16 vCPUs (AMD EPYC).", "PBEsol single point, with a search for lower electronic states, in the DFT code, 2 runs (128 to 172 atoms): 20 to 24 s each on one H200.", "PBEsol single point, with a search for lower electronic states, in the DFT code, 4 runs (128 to 172 atoms): 56 to 765 s each on 16 vCPUs (AMD EPYC).", "RPBE stresses of the perfect crystal, for its lattice, in the DFT code (2 atoms): 7 s on 16 vCPUs (AMD EPYC).", "RPBE single point, with a search for lower electronic states, in the DFT code, 2 runs (128 to 172 atoms): 21 to 24 s each on one H200.", "RPBE single point, with a search for lower electronic states, in the DFT code, 4 runs (128 to 172 atoms): 88 to 796 s each on 16 vCPUs (AMD EPYC, Intel Xeon).", "r²SCAN single point, with a search for lower electronic states, in the DFT code, 9 runs (172 atoms): 63 to 102 s each on one H100.", "PBEsol single point, with a search for lower electronic states, in the DFT code (172 atoms): 26 s on one H100.", "RPBE single point, with a search for lower electronic states, in the DFT code (172 atoms): 27 s on one H100.", "r²SCAN relaxation (172 atoms): 15 s on one H200.", "r²SCAN relaxation, 3 runs (172 atoms): 15 to 16 s each on one H100."]}